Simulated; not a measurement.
{"formula": "Ag2AuVS4", "space_group": "I-42m", "property": "relaxed structure and formation energy", "method": {"name": "r²SCAN", "program": "dft", "known_error": "On compounds other than oxides and halides in our tests, it missed measured formation enthalpies by 0.06 eV per atom and volumes by 1.6% on average. Its competing phases and elements may have used any of our builds. Put on one zero, their energies agreed within 0.13 meV per atom in nine of ten, but about one magnetic run in fifty ended in another state."}, "notes": ["A learned potential took the relaxation's first steps, and DFT finished it. No distortion of lower symmetry was looked for, except any that an order of spins or orbitals brings, so the crystal may be unstable against one.", "The values with spin–orbit coupling rest on a further run, with no atom moved. All the others leave it out.", "The hull is built from a list of measured and predicted phases of these elements, in the same method. Most of those were relaxed by a learned potential and then loosely by DFT, which in a few left the potential's cell as it was.", "In our tests the cohesive energies of 22 transition metals missed by 0.4 eV per atom on average, and a compound carries its elements' errors in proportion.", "The formation energy is relative to fcc Ag, fcc Au, bcc V and orthorhombic S₈.", "Our list of phases has no other structure of this formula, so none was compared.", "r²SCAN puts Cu's and Ag's filled d levels too high, so such a compound's gap is typically 0.6 to 1.1 eV too narrow, and can close."], "caution": "Some of these results are doubtful; see the notes after them.", "values": {"formation_energy_eV_per_atom": -0.405, "energy_above_hull_meV_per_atom": 87, "cohesive_energy_eV_per_atom": 3.61, "band_gap_eV": 0.0, "states_at_fermi_level_per_eV_per_atom": 0.08, "unenhanced_sommerfeld_coefficient_mJ_per_K2_per_mol_of_atoms": 0.18, "density_g_per_cm3": 5.61, "volume_Å3_per_atom": 21.89, "magnetic_order": "none", "formation_energy_with_spin_orbit_eV_per_atom": -0.401, "band_gap_with_spin_orbit_eV": 0.0, "states_at_fermi_level_with_spin_orbit_per_eV_per_atom": 0.09, "dimensions_of_bonding": 3, "is_polar": false, "nearest_neighbours_Å": {"V–S": 2.17, "Au–S": 2.5, "Ag–S": 2.52}, "neighbours": {"Ag": "4 S at 2.52 Å [AgS₄ tetrahedron, angles 104 to 112°]", "Au": "4 S at 2.50 Å [AuS₄ tetrahedron, angles 104 to 121°]", "V": "4 S at 2.17 Å [VS₄ tetrahedron]", "S": "1 V at 2.17 Å, 1 Au at 2.50 Å and 2 Ag at 2.52 Å"}, "shortest_distances_of_other_pairs_Å": {"Ag–Au": 3.95, "Ag–V": 3.95, "Ag–Ag": 3.96, "Au–V": 3.96}, "lowest_mixture_of_other_formulas": [{"formula": "Ag3VS4", "space_group": "Pmn2_1", "share_of_atoms": 0.667, "formation_energy_eV_per_atom": -0.497, "structure_is_from": "our own calculations"}, {"formula": "AuS", "space_group": "C2/m", "share_of_atoms": 0.167, "formation_energy_eV_per_atom": -0.126, "structure_is_from": "our own calculations"}, {"formula": "AuVS2", "space_group": "P6_3/mmc", "share_of_atoms": 0.167, "formation_energy_eV_per_atom": -0.835}], "energy_above_that_mixture_meV_per_atom": 87}, "structure": {"cell": {"a": 5.603, "c": 11.158}, "sites": [["Ag", "4d", 0, 0.5, 0.25], ["Au", "2a", 0, 0, 0], ["V", "2b", 0, 0, 0.5], ["S", "8i", 0.2255, 0.2255, 0.389]], "relaxed_in": "r²SCAN", "before_relaxation": {"source": "a calculated one from the Alexandria database", "space_group": "I-42m", "cell": {"a": 5.641, "c": 11.258}, "sites": [["Ag", "4d", 0, 0.5, 0.25], ["Au", "2a", 0, 0, 0], ["V", "2b", 0, 0, 0.5], ["S", "8i", 0.2254, 0.2254, 0.3889]]}}, "notes_on_the_results": {"notes": ["The states at the Fermi level are averaged over about 0.1 eV. Its bands overlap so little that this average may be what gives it most of them, so they and the Sommerfeld coefficient are only rough.", "Through its 4 S, Ag shares corners with 4 Ag (Ag–S–Ag 103°), 4 Au and 4 V. Through its 4 S, Au shares corners with 8 Ag and 4 V. Through its 4 S, V shares corners with 8 Ag and 4 Au.", "No lower state came from starting with parallel or opposed spins.", "It has no gap, as the valence and conduction bands overlap, by at least 0.11 eV.", "With spin–orbit coupling it has no gap, as the valence and conduction bands overlap by at least 0.13 eV. Without it there is none, as they overlap by at least 0.11 eV. The two overlaps come from different k-points, so a change in them needn't all be the coupling's."]}, "run_times": {"relaxation_and_ground_state": ["The learned potential PET-OMat, first guess at the structure, which DFT may not use (8 atoms): 8 s on 4 vCPUs (Intel Xeon).", "r²SCAN single point, 8 runs: from 10 s (8 atoms, 200 k-points, light settings) to 36 s (16 atoms, 100 k-points, spin-polarised, light settings) on 4 vCPUs (AMD EPYC), summing to 2.3 min.", "r²SCAN single point (16 atoms, 128 k-points, spin-polarised, light settings): 19 s on 16 vCPUs (AMD EPYC).", "r²SCAN relaxation (8 atoms, 245 k-points, 5 steps): 26 s on 4 vCPUs (AMD EPYC).", "r²SCAN single point with band energies, 3 runs (8 atoms, 245 k-points): from 11 s (bands at 5 k-points) to 27 s (bands at 114 k-points) on 4 vCPUs (AMD EPYC), summing to 51 s.", "r²SCAN single point with band energies (8 atoms, 245 k-points, bands at 394 k-points): 20 s on 16 vCPUs (AMD EPYC).", "r²SCAN single point with density of states (8 atoms, 5×5×5 k-mesh, 10×10×10 k-mesh for the density of states): 18 s on 4 vCPUs (AMD EPYC).", "r²SCAN+SOC single point with density of states (8 atoms, 5×5×5 k-mesh, 10×10×10 k-mesh for the density of states): 21 s on 16 vCPUs (AMD EPYC).", "r²SCAN+SOC single point with band energies (8 atoms, 5×5×5 k-mesh, bands at 11 k-points): 9 s on 16 vCPUs (AMD EPYC).", "Together these used 34 vCPU-minutes."]}}